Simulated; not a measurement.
{"formula": "La5Co2Au", "space_group": "I4/mcm", "property": "Bader charges", "method": {"name": "r²SCAN, with Bader's analysis of the density", "program": "our DFT code", "known_error": "In our tests on over 100 crystals, our DFT code's and VASP's mean charges of an element differed by 0.01 e in the median, and by about 0.3 e at most, in perchlorates, where our DFT code's match a calculation with all the electrons."}, "notes": ["A Bader charge is not an oxidation state: in a salt it's usually smaller, and in an alloy it also counts how the atoms share the space.", "Our own script averages the atoms' charges, and gives any maximum of the density on a bond between two like atoms of a non-metal or metalloid to those atoms.", "Electrons between the atoms, as in an electride, count as an atom's unless the density has a maximum there.", "The values leave out spin–orbit coupling.", "The remaining notes are on the crystal's structure and ground state.", "r²SCAN puts the magnetic metals Cr, Fe and Co too low in energy beside many of their compounds, so one that has been made can seem unstable, most of all where that element is among its competing phases.", "r²SCAN can give a metal moments that are too large, or that the real one lacks, and can choose the wrong order."], "caution": "The crystal's structure or ground state is in some doubt; see the notes after the results.", "structure": {"cell": {"a": 7.945, "c": 13.562}, "sites": [["La", "4c", 0, 0, 0], ["La", "16l", 0.16, 0.66, 0.1347], ["Co", "8h", 0.3682, 0.8682, 0], ["Au", "4a", 0, 0, 0.25]], "relaxed_in": "r²SCAN", "starting_structure": "a calculated one from the Alexandria database"}, "values": {"mean_charges_e": {"La": 0.94, "Co": -1.47, "Au": -1.78}, "mean_basin_volumes_Å3": {"La": 26.2, "Co": 23.6, "Au": 35.6}}, "ground_state": {"method": "r²SCAN", "program": "our DFT code", "energy_above_hull_meV_per_atom": 68, "magnetic_order": "antiferromagnetic"}, "notes_on_the_results": {"notes": ["The remaining notes are on the crystal's structure and ground state.", "In its magnetic order, a distortion strains the crystal by up to 0.6% and shifts atoms by up to 0.03 Å, which is averaged out in the structure that is given."]}, "run_times": {"this_property": ["Our DFT code, r²SCAN single point with Bader charges (32 atoms, 128 k-points, spin-polarised): 11 min on 16 vCPUs (Intel Xeon).", "Our DFT code, r²SCAN single point with Bader charges (32 atoms, 128 k-points, spin-polarised): 25 min on 32 vCPUs (Intel Xeon).", "Together these used 16 vCPU-hours."]}}